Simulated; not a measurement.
{"formula": "Ba6Bi2PSe", "space_group": "P2_1/c", "property": "electric field gradients and quadrupole couplings", "method": {"name": "r²SCAN+rVV10", "program": "dft", "known_error": "In our tests on 74 crystals, none a known magnet or with a U, 83 quadrupole couplings lay typically 10% from the measured ones, but small ones can be far off, and in four salts with nearly degenerate d orbitals Fe's Mössbauer splittings were mostly 1.6 to 3 times too large."}, "notes": ["The gradients are for atoms at rest. Vzz is the tensor's principal value of largest size. A coupling is the size of eQVzz/h, for the isotope's tabulated quadrupole moment Q (Stone, IAEA, INDC(NDS)-0833, 2021, and for Bi arXiv:2503.19488). A site's number counts its element's sites in the structure's order. The gradients are calculated with harder PAW data than usual, which can change the gradients at elements other than Bi by about a tenth.", "Spin–orbit coupling is left out, which can move the gradients at and beside Bi. In our tests it moved some heavy elements' by next to nothing, and Bi's in Bi₂Se₃ by over half.", "At Ba1, Ba2, Ba3, P and Se, a coarser mesh of k-points may change the gradient by up to a quarter, or by 0.04 × 10²¹ V/m² where it is small.", "The gradients are those of the magnetic state, whose order, uneven filling of the orbitals or slight distortion can give a site a gradient or an asymmetry that the structure's symmetry forbids. Where it makes a site's atoms differ, the largest is given. An NQR line leaves out the hyperfine field of that order, which would split it."], "caution": "Some of these results are doubtful; see the notes after them.", "structure": {"cell": {"a": 7.963, "b": 9.158, "c": 14.237, "beta": 123.79}, "sites": [["Ba", "4e", 0.1185, 0.046, 0.2458], ["Ba", "4e", 0.2337, 0.6962, 0.0622], ["Ba", "4e", 0.3838, 0.1839, 0.0637], ["Bi", "4e", 0.2943, 0.0971, 0.748], ["P", "2a", 0, 0, 0], ["Se", "2d", 0.5, 0, 0.5]], "relaxed_in": "r²SCAN+rVV10", "starting_structure": "a calculated one from the Alexandria database"}, "values": {"sites": {"Ba1": {"Vzz_1e21_V_per_m2": 12.0, "asymmetry": 0.66, "isotope": "137Ba", "quadrupole_coupling_size_MHz": 68.7, "highest_NQR_line_MHz": 36.8}, "Ba2": {"Vzz_1e21_V_per_m2": -14.7, "asymmetry": 0.21, "isotope": "137Ba", "quadrupole_coupling_size_MHz": 83.7, "highest_NQR_line_MHz": 42.2}, "Ba3": {"Vzz_1e21_V_per_m2": -11.6, "asymmetry": 0.07, "isotope": "137Ba", "quadrupole_coupling_size_MHz": 66.2, "highest_NQR_line_MHz": 33.1}, "Bi": {"Vzz_1e21_V_per_m2": -13.0, "asymmetry": 0.62, "Vzz_axis": "at 14° to its shortest bond (to Ba)", "isotope": "209Bi", "quadrupole_coupling_size_MHz": 132, "highest_NQR_line_MHz": 21.3}, "P": {"Vzz_1e21_V_per_m2": -1.36, "asymmetry": 0.95}, "Se": {"Vzz_1e21_V_per_m2": -3.43, "asymmetry": 0.9}}}, "ground_state": {"method": "r²SCAN+rVV10", "program": "dft", "energy_above_hull_meV_per_atom": 67, "magnetic_order": "ferromagnetic", "kind_of_order_is_decided_in_this_method": false}, "notes_on_the_results": {"notes": ["By Löwdin's projections, Bi's p orbital along the axis of Vzz holds 1.32 electrons, and the two across it 1.32 each on average. These counts move charge from anions to cations, so they compare only between sites with like neighbours, and to about 0.03 electron. In our tests an imbalance of under 0.2 electron followed the gradient poorly.", "Where the asymmetry is near 1, Vzz's sign and axis say little.", "The remaining notes are on the crystal's structure and ground state.", "DFT often gives a metal weak moments that the real one lacks, so this one's may not be real."]}, "run_times": {"this_property": ["r²SCAN+rVV10 single point with electric field gradients (20 atoms, 240 k-points, spin-polarised, 800 eV cutoff): 7.9 min on 32 vCPUs (AMD EPYC).", "r²SCAN+rVV10 single point with electric field gradients (20 atoms, 120 k-points, spin-polarised, 800 eV cutoff): 15 min on 16 vCPUs (Intel Xeon).", "r²SCAN+rVV10 single point (20 atoms, 120 k-points, spin-polarised): 4.7 min on 16 vCPUs (Intel Xeon).", "Together these used 9.5 vCPU-hours."]}}